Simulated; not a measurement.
{"formula": "Ba2Bi2S5", "space_group": "C2/m", "property": "lattice thermal conductivity", "of": {"temperature_K": 600}, "method": {"name": "the phonons' Boltzmann equation with three-phonon, four-phonon and isotope scattering, and wave-like tunnelling between branches, on forces from r²SCAN+rVV10", "program": "The DFT code, phono3py 4.13 and FourPhonon 1.3, with our own scripts for the force constants", "known_error": "In our tests near 300 K, some in PBEsol, crystals that were too anharmonic for this method or had imaginary modes came out at 0.3 to 4 times the measured value."}, "notes": ["The crystal is taken as perfectly ordered, and any mixing of its elements on one kind of site, as in a solid solution, would usually lower the conductivity, and greatly if their masses differ widely.", "Wavevectors q are in the reciprocal axes of the conventional cell.", "The vibrations are calculated without spin–orbit coupling, which can shift them with such heavy atoms.", "The remaining notes are on the crystal's structure and ground state.", "Without spin–orbit coupling, the gap in r²SCAN+rVV10 of a compound of Pb, Bi or Po can be far wider than the real one, as it is in PbTe and Bi₂Te₃.", "With spin–orbit coupling a gap in r²SCAN+rVV10 is usually too narrow, so it needn't be nearer the real one than the gap without."], "caution": "Some of these results are doubtful; see the notes after them.", "structure": {"cell": {"a": 14.515, "b": 5.364, "c": 8.436, "beta": 125.01}, "sites": [["Ba", "4i", 0.3808, 0, 0.7336], ["Bi", "4i", 0.1113, 0, 0.8082], ["S", "2a", 0, 0, 0], ["S", "4i", 0.122, 0, 0.492], ["S", "4i", 0.3553, 0, 0.0918]], "relaxed_in": "r²SCAN+rVV10", "starting_structure": "a calculated one from the Alexandria database"}, "values": {"conductivity_W_per_m_K": null}, "ground_state": {"method": "r²SCAN+rVV10", "program": "dft", "energy_above_hull_meV_per_atom": 90, "magnetic_order": "none"}, "notes_on_the_results": {"notes": ["The conductivity isn't settled, since at 600 K the calculated widths of its phonons are on average 15.9% of their frequencies, counting none as over 100%, and we trust this perturbation theory only up to 8%. The fitted force constants give no imaginary phonon.", "The solution itself came to 0.71 W/(m K), as a mean over directions. That and the figures below may be far off, and count as no values. In our tests, crystals that were too anharmonic mostly came out at 0.4 to 0.9 times their measured conductivities, but CuI at 4 times. The force constants were fitted to the forces in 158 randomly displaced supercells, with Born charges found by perturbation theory with r²SCAN.", "By direction, the solution came to 0.69 W/(m K) along a, 0.79 along b and 0.70 along c, and its principal values are 0.64, 0.71 and 0.79. The lowest lies 23° from the normal to b and c.", "The heat capacity is 1.37 MJ/(m³ K). In displacements as large as classical thermal motion's, the cubic forces are 30% of the harmonic ones. The strongest bonds set that figure, which says little of a loosely held atom. Over all the modes, most of which carry little heat, the phonons' widths are on average 15.9% of their frequencies. Four-phonon collisions make 23% of the scattering of those that carry the heat.", "Half of the heat is carried by phonons below 34 cm⁻¹, and nine tenths below 168, in a spectrum that reaches 303. Half is carried by free paths of over 4.8 nm, in modes that hold 1.0% of the heat capacity. Half is carried by phonons that are faster than 1.8 km/s, and half by those that live longer than 2.5 ps. These medians follow whichever modes still carry the heat, so more scattering can raise them.", "By frequency, in steps of 25 cm⁻¹ from zero, the shares of the heat are 35, 26, 10, 9, 5, 3, 2, 2 and 3%, with 4% above 225. By branch, counted from the lowest at each wavevector, the first 6 carry 20, 23, 18, 2, 3 and 2%, and the other 21 together 32%.", "These are the 8 modes with the largest shares of the heat on this mesh of 1,170 wavevectors, each with its number of equivalent wavevectors, its frequency, speed and lifetime, and their joint share: branch 2 at q = (0, 1/13, 0), ×2, 9 cm⁻¹, 2.0 km/s, 91 ps, 4.3%; branch 1 at q = (1/5, 0, −1/9), ×2, 10 cm⁻¹, 1.9 km/s, 64 ps, 2.8%; branch 3 at q = (1/5, 1/13, −1/9), ×4, 27 cm⁻¹, 3.9 km/s, 6.8 ps, 2.0%; branch 3 at q = (0, 1/13, 0), ×2, 21 cm⁻¹, 4.3 km/s, 9.0 ps, 1.9%; branch 2 at q = (1/5, 0, 0), ×2, 10 cm⁻¹, 1.8 km/s, 43 ps, 1.8%; branch 1 at q = (1/5, 0, 0), ×2, 10 cm⁻¹, 1.8 km/s, 46 ps, 1.8%; branch 3 at q = (0, 1/13, 1/9), ×4, 27 cm⁻¹, 3.7 km/s, 6.2 ps, 1.8%; branch 3 at q = (1/5, 1/13, 0), ×4, 30 cm⁻¹, 3.9 km/s, 5.0 ps, 1.6%. The modes nearest Γ also stand for the longer waves that the mesh misses, so their shares, and those of the lowest frequencies, depend on the mesh. The four-phonon rates are sampled at random, so the lifetime and share of a mode that is scattered mostly that way can be far off.", "It would be 20% higher without four-phonon scattering, the same with one isotope of each element, and the same by relaxation times, which treat every collision as resisting the flow. Tunnelling between modes gives 44% of it, or 0.32 W/(m K), which is left out of the shares of the heat above. Our own correction for the longest sound waves, which phono3py's mesh samples poorly, gives 7% of the conductivity. In grains of 100 nm, whose walls scatter every phonon, it is 0.65 W/(m K), or 92% as much. That includes 0.32 W/(m K) of tunnelling, which was calculated again with the walls' scattering added to the modes' widths. Of the heat in those grains, tunnelling aside, half is carried below 42 cm⁻¹ and nine tenths below 184, and the lowest three branches carry 54%. With tunnelling, the conductivity within such a grain is 0.63 W/(m K) along a, 0.71 along b and 0.66 along c. Tunnelling isn't calculated again for the mean values without four-phonon scattering and with one isotope of each element, but is held at 0.32 W/(m K).", "By the fitted force constants, the lowest optical mode at Γ is 53 cm⁻¹, with 50% of its kinetic energy on Ba and 46% on Bi; and the lowest mode of the waves that double the cell, at q = (0, 0, 1/2), is 28 cm⁻¹, moving the atoms mostly along a, with 67% of its kinetic energy on Bi and 27% on Ba. Under 40 cm⁻¹ the fit can be off by tens of cm⁻¹, and can hide a weak instability. A mode can be low because its atoms are heavy, so these shares needn't show which atom is held most loosely.", "At 600 K its phonons are strongly damped. Heat then also shifts their frequencies, which is left out, and can change the value by a third or more.", "A separate calculation of its harmonic spectrum, by frozen waves, found no imaginary mode at its own wavevectors."]}, "run_times": {"this_property": ["Drawing of randomly displaced supercells: 2 s on 4 vCPUs (AMD EPYC).", "r²SCAN+rVV10 single point, 146 runs: from 6 s (36 atoms, 6 k-points) to 31 s (27 atoms, 12 k-points) on 16 vCPUs, summing to 28 min.", "r²SCAN+rVV10 single point, 16 runs (27 atoms): from 14 s (6 k-points) to 22 s (2×2×2 k-mesh) on 4 vCPUs (AMD EPYC), summing to 4.5 min.", "r²SCAN DFPT permittivity and Born charges with their ground state (9 atoms, 72 k-points, 486-point k-mesh for the density and further k-points of its own for the field's response): 92 s on 16 vCPUs (AMD EPYC).", "phono3py and FourPhonon, phonon Boltzmann transport with three-phonon scattering and randomly sampled four-phonon processes, after a fit of force constants to given forces (9 atoms, 1,170 three-phonon q-points): 5.0 min on 16 vCPUs (AMD EPYC).", "Together these used 9.4 vCPU-hours."]}}